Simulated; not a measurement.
{"formula": "Sc3BS6", "space_group": "Cmc2_1", "property": "relaxed structure and formation energy", "method": {"name": "r²SCAN", "program": "dft", "known_error": "On compounds other than oxides and halides in our tests, it missed measured formation enthalpies by 0.06 eV per atom and volumes by 1.6% on average. Its competing phases and elements may have used any of our builds. Put on one zero, their energies agreed within 0.13 meV per atom in nine of ten, but about one magnetic run in fifty ended in another state."}, "notes": ["A learned potential took the relaxation's first steps, and DFT finished it. No distortion of lower symmetry was looked for, except any that an order of spins or orbitals brings, so the crystal may be unstable against one.", "The hull is built from a list of measured and predicted phases of these elements, in the same method. Most of those were relaxed by a learned potential and then loosely by DFT, which in a few left the potential's cell as it was.", "In our tests the cohesive energies of 22 transition metals missed by 0.4 eV per atom on average, and a compound carries its elements' errors in proportion.", "A label such as Sc1 counts that element's sites, in the structure's order.", "Our list of phases has no other structure of this formula, so none was compared.", "The gap in r²SCAN is typically 20 to 30% too narrow, by our tests."], "values": {"formation_energy_eV_per_atom": -1.678, "energy_above_hull_meV_per_atom": 94, "cohesive_energy_eV_per_atom": 5.28, "band_gap_eV": 1.74, "gap_is_direct": false, "least_direct_gap_eV": 1.77, "density_g_per_cm3": 3.02, "volume_Å3_per_atom": 18.61, "magnetic_order": "none", "dimensions_of_bonding": 3, "is_polar": true, "nearest_neighbours_Å": {"B–S": 1.93, "Sc–S": 2.51}, "neighbours": {"Sc1": "7 S (6 at 2.56 to 2.61 and 1 at 3.11 Å)", "Sc2": "7 S at 2.51 to 2.83 Å", "B": "4 S (1 at 1.93, 2 at 1.95 and 1 at 1.96 Å)", "S1": "1 B at 1.93 Å and 3 Sc (2 at 2.64 and 1 at 3.11 Å)", "S2": "1 B at 1.96 Å and 4 Sc (2 at 2.75 and 2 at 2.83 Å)", "S3": "1 B at 1.95 Å and 3 Sc (1 at 2.61, 1 at 2.64 and 1 at 2.74 Å)", "S4": "4 Sc (1 at 2.51, 2 at 2.56 and 1 at 2.60 Å)"}, "shortest_distances_of_other_pairs_Å": {"Sc–B": 3.27, "Sc–Sc": 3.67}, "lowest_mixture_of_other_formulas": [{"formula": "Sc2S3", "space_group": "Fddd", "share_of_atoms": 0.75, "formation_energy_eV_per_atom": -2.197, "structure_is_from": "the Materials Project"}, {"formula": "B2S3", "space_group": "Cm", "share_of_atoms": 0.25, "formation_energy_eV_per_atom": -0.5, "structure_is_from": "our own calculations"}], "energy_above_that_mixture_meV_per_atom": 94}, "structure": {"cell": {"a": 10.067, "b": 12.442, "c": 5.943}, "sites": [["Sc", "4a", 0, 0.0966, 0], ["Sc", "8b", 0.1825, 0.4002, 0.1074], ["B", "4a", 0, 0.301, 0.6528], ["S", "4a", 0, 0.2912, 0.3291], ["S", "4a", 0, 0.4466, 0.7772], ["S", "8b", 0.1532, 0.237, 0.8007], ["S", "8b", 0.1637, 0.0353, 0.3029]], "relaxed_in": "r²SCAN", "before_relaxation": {"source": "a calculated one from the Alexandria database", "space_group": "Cmc2_1", "cell": {"a": 10.074, "b": 12.472, "c": 5.965}, "sites": [["Sc", "4a", 0, 0.0965, 0], ["Sc", "8b", 0.1823, 0.4006, 0.1094], ["B", "4a", 0, 0.3015, 0.6533], ["S", "4a", 0, 0.2911, 0.3308], ["S", "4a", 0, 0.4469, 0.7776], ["S", "8b", 0.1531, 0.2377, 0.8017], ["S", "8b", 0.1636, 0.0352, 0.3037]]}}, "notes_on_the_results": {"notes": ["Through its 7 S, Sc1 shares edges with 8 Sc and 1 B, and corners with 2 Sc and 1 B. Through its 7 S, Sc2 shares a face with 1 Sc, edges with 5 Sc and 1 B, and corners with 5 Sc and 3 B. Through its 4 S, B shares edges with 3 Sc, and corners with 7 Sc.", "The formation energy is relative to hcp Sc (ferromagnetic in r²SCAN, unlike the real metal; the moments lower that metal by about 40 meV per Sc atom), α-rhombohedral B and orthorhombic S₈.", "No moments survive from a start with parallel spins.", "The band gap is indirect, from a point near k = (0, 0.33, 0) to a point near k = (0, 1, 0.12). The least direct gap lies at the zone-boundary point k = (0, 1, 0). Here k is in the reciprocal axes of the conventional cell."]}, "run_times": {"relaxation_and_ground_state": ["The learned potential PET-MAD, first guess at the structure, which DFT may not use (20 atoms): 13 s on 4 vCPUs (AMD EPYC).", "r²SCAN single point, 2 runs (20 atoms): 24 s (32 k-points, spin-polarised) and 27 s (120 k-points) on 4 vCPUs (AMD EPYC).", "r²SCAN relaxation (20 atoms, 32 k-points, 5 steps): 8 s on 16 vCPUs (AMD EPYC).", "r²SCAN single point with band energies (20 atoms, 32 k-points, bands at 45 k-points): 11 s on 16 vCPUs (AMD EPYC).", "r²SCAN single point with band energies (20 atoms, 32 k-points, bands at 20 k-points): 24 s on 4 vCPUs (AMD EPYC).", "Together these used 11 vCPU-minutes."]}}